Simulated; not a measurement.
{"formula": "TmZnAl", "space_group": "P6_3/mmc", "property": "electron–phonon coupling and superconductivity", "method": {"name": "An attempt at harmonic phonons and their coupling to the electrons by linear response in r²SCAN, without spin–orbit coupling", "program": "our DFT code", "known_error": "In our tests, several metals that have been made had an imaginary phonon in PBEsol, and of the 48 that didn't, three had one in r²SCAN."}, "notes": ["The remaining notes are on the crystal's structure and ground state.", "A real form can lie above another if it is made at high pressure or temperature. DFT can also misrank two forms, as r²SCAN puts rutile above anatase, and hcp Co above bcc.", "Tm is calculated as trivalent, with its 4f electrons held in the core, so their moment and levels are left out. Its PAW file is pslibrary's, regenerated with an added f projector that was set by agreement with VASP."], "caution": "The crystal's structure or ground state is in some doubt; see the notes after the results.", "values": {"electron_phonon_coupling_lambda": null, "superconducting_temperature_without_4f_moments_K": null}, "structure": {"cell": {"a": 4.402, "c": 7.043}, "sites": [["Tm", "2a", 0, 0, 0], ["Zn", "2c", "1/3", "2/3", 0.25], ["Al", "2d", "1/3", "2/3", 0.75]], "relaxed_in": "r²SCAN", "starting_structure": "a calculated one from the Materials Project"}, "ground_state": {"method": "r²SCAN", "program": "our DFT code", "energy_above_hull_meV_per_atom": 16, "magnetic_order_without_4f_moments": "none"}, "notes_on_the_results": {"notes": ["No value is given. In r²SCAN it has an imaginary harmonic phonon, of 14.2i meV at Γ. The crystal may distort, or be held by its atoms' own motion, or the functional may be wrong. In that phonon, Al has 61% of the atoms' mean square displacement and Zn 38%. That displacement is 100% along c. Of the mean square motion between Al and its nearest neighbours (Zn), nearly all is across the bonds.", "The remaining notes are on the crystal's structure and ground state.", "Another structure of this formula, one built by analogy with a form of SmZnAl, in space group C2/m, lies 6 meV per atom below the crystal."]}, "run_times": {"this_property": ["Our DFT code, r²SCAN single point, 2 runs (6 atoms): 10 s (100 k-points) and 15 s (847 k-points) on 4 vCPUs (Intel Xeon).", "Our DFT code, r²SCAN relaxation (6 atoms, 486 k-points, 2 steps): 14 s on 4 vCPUs (Intel Xeon).", "Our DFT code, r²SCAN DFPT electron–phonon coupling with its ground state, Boltzmann resistivity and Eliashberg equations, stopped early after an imaginary phonon (6 atoms, 486 k-points, 18-point q-mesh): 3.1 min on 16 vCPUs (Intel Xeon).", "Together these used 53 vCPU-minutes."]}}